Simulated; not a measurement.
{"formula": "K3Ce2YS6", "space_group": "C2/m", "property": "magnetic ground state among collinear orders", "method": {"name": "r²SCAN+rVV10", "program": "dft", "known_error": "On compounds of Ce, Yb and the actinides in our tests, it told rightly whether a magnet has a net moment or is an antiferromagnet in 29 of 41, and gave moments to 30 of 43 that have no magnetic order. Its competing phases and elements may have used any of our builds. Put on one zero, their energies agreed within 0.13 meV per atom in nine of ten, but about one magnetic run in fifty ended in another state."}, "notes": ["The moments are spins alone, and a site's is that within a sphere whose radius is about 0.4 of its atom's shortest bond.", "r²SCAN leaves the 4f electron of trivalent Ce at the Fermi level, which can make an insulator a metal. A partly filled 4f shell has several states in r²SCAN, and a calculation can end in one that is up to 0.1 eV per atom above the lowest.", "Beside the open 4f shell of trivalent Ce, Eu or Yb, the gap in r²SCAN+rVV10 usually opens at the 4f levels, and was 4 to 8 times too narrow in our tests on five oxides.", "The moment on Ce is the spin alone, without the orbital moment, which opposes the spin and is usually larger."], "caution": "Some of these results are doubtful; see the notes after them.", "values": {"magnetic_order": "ferromagnetic", "kind_of_order_is_decided_in_this_method": false, "net_moment_μB_per_formula_unit": 2.0, "magnetisation_T": 0.072, "site_moments_μB": {"Ce": 0.99}}, "structure": {"cell": {"a": 7.197, "b": 12.466, "c": 7.647, "beta": 108.3}, "sites": [["K", "2a", 0, 0, 0], ["K", "4g", 0, 0.3322, 0], ["Ce", "4h", 0, 0.1666, 0.5], ["Y", "2d", 0, 0.5, 0.5], ["S", "4i", 0.2456, 0, 0.7081], ["S", "8j", 0.2313, 0.3381, 0.708]], "relaxed_in": "r²SCAN+rVV10", "starting_structure": "a calculated one from the Alexandria database"}, "ground_state": {"method": "r²SCAN+rVV10", "program": "dft", "energy_above_hull_meV_per_atom": 4}, "notes_on_the_results": {"notes": ["The lowest orders that were compared lie within 1 meV per magnetic atom of each other, so in this method the crystal would order only below about 10 K, if at all, unless other pairs of spins couple more strongly.", "The magnetic order is undecided, since the lowest states are too close to rank with confidence. One of them has opposed spins and no net moment, and the values are for another.", "This is the lowest state found from 13 collinear starts. With the full k-points, and relaxed only where that promised a gain, the best other state, in which the share of Ce–Ce pairs that are opposed is all at 4.16 Å and none at 7.65 Å, lies within 0.1 meV per Ce of it. The gap depends on the order: in r²SCAN+rVV10 and on the same k-points, another state, with opposed spins and no net moment, has a gap that is 0.10 eV wider."]}}